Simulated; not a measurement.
{"formula": "C", "crystal": "diamond", "space_group": "Fd-3m", "property": "how much a point defect lowers the lattice thermal conductivity", "of": {"defect": "Cl between the atoms", "charge": 1, "unpaired_electrons": 0, "masses_amu": {"Cl": 35.4}, "1e20_per_cm3_as_percent_of_the_atoms": 0.056}, "series": ["Defects between the atoms in diamond, at a charge of +1, as scatterers of heat", "Cl between the atoms in diamond, at each charge, as a scatterer of heat", "Cl between the atoms in different crystals, at a charge of +1, as a scatterer of heat"], "method": {"programs": "VASP 6.6.1 for the forces, phono3py 4.13 for three-phonon scattering and the Boltzmann equation, FourPhonon 1.3 for four-phonon scattering, and our own scripts for the sum over the three lowest branches, isotope scattering (by Tamura's formula), relaxations, force constants and T-matrix", "steps": ["The defect's spin and starting structure were taken from a separate search of ours in VASP, among several structures. By that search's energies in r²SCAN, set against HSE06's band edges, this is its stable charge for Fermi levels from 0 to 1.89 eV above the valence-band top, in a gap of 5.3 eV.", "It was relaxed in r²SCAN in supercells of 64 and 216 sites, and from r²SCAN's structure in HSE06 and in PBEsol in 64, each at that method's own lattice constants, in a uniform background charge. Since one k-point can distort a defect in the small supercell, r²SCAN relaxed it there with 4 symmetric ones, and the force that one alone then leaves was taken out of the other two methods' relaxations. Its distances and stretching constants are given for the large supercell in r²SCAN, and for the small one in the other two.", "In each of those, force constants were calculated for the guest and its first neighbours, and for any far-moved or spin-bearing atoms and their neighbours, by moves of ±0.02 Å, with symmetry used for equivalent atoms. In r²SCAN's small supercell that was done for the nearest 17 atoms, out to about the second neighbours, and every method takes the outer ones' part from there. HSE06 and PBEsol take the change from the small supercell to the large one from r²SCAN. Further out, to about 7 Å, the change in the force constants comes from the defect's strain and the pure crystal's third-order constants.", "Each phonon's rate of scattering is the T-matrix's, which holds to all orders for one defect in an endless crystal (after Mingo and others, 2010). It's averaged over the defect's orientations, multiplied by the concentration, and added to the phonon's other rates. A rate that is given for a frequency is a weighted mean over the phonons within about 12% of it, each scaled to it as the fourth power (or within about 20% and as the square, for the pure crystal's). So near a sharp resonance it can be far from the rate at that very frequency. Mass and bonds interfere, so their separate parts don't add up to the whole. A resonance here is a frequency at which one scattering channel's phase shift rises through an odd multiple of π/2, where that channel scatters as strongly as it can. It may be sharp or very broad, and is counted only if the shift goes on by at least 0.1π before it falls back. The shifts are found with the crystal's spectrum smoothed over about 0.2% of its highest frequency, so a resonance that needs a sharper feature of that spectrum, such as a flat band's edge, isn't counted. In 200 tests on coarser grids of frequencies and wavevectors, 96% gave the same result within 3%. In the others the lowest resonance moved by up to 60%, or was found on only one grid.", "The pure crystal was relaxed in each method, at 0 K and with no thermal expansion. HSE06's was relaxed in r²SCAN with the hybrid's change in the forces and stress added, as found in a supercell of 64 atoms.", "Its harmonic force constants come from moving each atom by ±0.02 Å, in r²SCAN in a supercell of 216 atoms. HSE06's and PBEsol's are those, plus the method's own difference from r²SCAN in 64 atoms. Each supercell has one k-point, away from Γ, and a cutoff of 420 eV.", "Its third- and fourth-order constants were fitted to the forces in small, randomly shaken supercells, in r²SCAN and in PBEsol. HSE06 has no fit of its own. It takes r²SCAN's, with the third order multiplied by 1.06, the ratio of the two methods' cubic forces in one shaken supercell.", "The conductivity is the lattice's alone, with three-phonon, four-phonon and natural isotope scattering, and is a mean over directions unless one is named. Relaxation times were summed over a mesh of 29,791 wavevectors, except in the three lowest branches, which our own script summed over 6,000 distinct ones that crowd towards Γ. There the three- and four-phonon rates are interpolated, with the three-phonon ones near Γ calculated on meshes two and four times as fine. For longer waves than were calculated, both are taken to fall as the square of the frequency. What the full solution of the Boltzmann equation adds to the relaxation times' result was taken from a mesh of 9,261 wavevectors, and the tunnelling between branches was added."], "known_error": "This method missed our pass mark against measurements at 300 K. For 11 impurities that give few free carriers, r²SCAN's added thermal resistivity is typically off by a factor of 1.6, either way, where the mark was 1.5. The worst three are off by 2.5 to 3, and the conductivity itself typically by 22%. Of 21 pairs of their samples that differ clearly, 15 are in the right order. A twelfth impurity gave no result. No interstitial is in that check. It's much worse for dopants that give free carriers. For five in Si, 3C-SiC and GaN, the measured added resistivity is typically four times r²SCAN's, and can be far more, probably because the carriers' own scattering is left out. So these values aren't those of a crystal with that many free carriers. The change in the force constants is cut off beyond the nearest atoms, in every method alike. Against r²SCAN's own forces for a frozen sound wave, on ten dopants, that put the bonds' part of the scattering off by about 10% in the middle of the acoustic band, and by a typical factor of 1.5 (2.7 at worst) at the lowest frequencies tested, either way. Against published calculations of 12 defects, r²SCAN's added resistivity is within 40% for nine. For three shallow dopants it's about two to four times smaller than theirs, which we haven't explained."}, "results": {"r²SCAN": {"mean_conductivity_at_300_K_without_free_carriers_W_per_m_K": {"pure": 2250, "1e17 per cm³": 2230, "1e18 per cm³": 2060, "1e19 per cm³": 1310, "1e20 per cm³": 432, "1e21 per cm³": 134}, "defects_per_cm3_that_lower_it_by": {"a tenth": 1.2e+18, "half": 1.5e+19}, "with_1e20_defects_per_cm3": {"fall_at_300_K_percent": 81, "added_thermal_resistivity_at_300_K_m_K_per_kW": 1.9, "conductivity_at_300_K_with_part_of_the_scattering_W_per_m_K": {"the change of the bonds alone, as if the guest had no mass": 489}, "other_conductivities_W_per_m_K": {"at 200 K": {"pure": 4770, "with_defects": 732}, "at 400 K": {"pure": 1540, "with_defects": 374}, "at 600 K": {"pure": 964, "with_defects": 333}, "with boundaries that limit free paths to 20 nm, at 300 K": {"pure": 77.9, "with_defects": 57.4}, "with boundaries that limit free paths to 100 nm, at 300 K": {"pure": 314, "with_defects": 138}, "with boundaries that limit free paths to 1000 nm, at 300 K": {"pure": 1220, "with_defects": 240}}, "below_which_half_of_the_heat_is_carried_by_relaxation_times_at_300_K": {"frequency_THz": {"pure": 14}, "free_path_nm": {"pure": 500}}, "mean_scattering_rates_of_phonons_at_300_K_per_ns": {"4 THz": {"by_the_defects": 3.9, "by_their_bonds_alone": 1.3, "in_the_pure_crystal": 4.3}, "6 THz": {"by_the_defects": 280, "by_their_bonds_alone": 12, "in_the_pure_crystal": 8.7}, "8 THz": {"by_the_defects": 34, "by_their_bonds_alone": 120, "in_the_pure_crystal": 13}, "12 THz": {"by_the_defects": 210, "by_their_bonds_alone": 87, "in_the_pure_crystal": 19}, "16 THz": {"by_the_defects": 150, "by_their_bonds_alone": 130, "in_the_pure_crystal": 21}, "24 THz": {"by_the_defects": 170, "by_their_bonds_alone": 180, "in_the_pure_crystal": 40}}}, "lowest_resonance": {"frequency_THz": 5.6}, "the_guest's_neighbours": [{"to": "2 C", "distance_Å": 1.51, "stretching_constant_eV_per_Å2": 54.0}, {"to": "2 C", "distance_Å": 1.89, "stretching_constant_eV_per_Å2": 14.3}], "principal_stiffnesses_against_moving_that_atom_alone_eV_per_Å2": {"Cl": [17.6, 54.1, 118]}}, "HSE06": {"mean_conductivity_at_300_K_without_free_carriers_W_per_m_K": {"pure": 2510, "1e17 per cm³": 2490, "1e18 per cm³": 2300, "1e19 per cm³": 1480, "1e20 per cm³": 524, "1e21 per cm³": 176}, "defects_per_cm3_that_lower_it_by": {"a tenth": 1.2e+18, "half": 1.6e+19}, "with_1e20_defects_per_cm3": {"fall_at_300_K_percent": 79, "added_thermal_resistivity_at_300_K_m_K_per_kW": 1.5, "conductivity_at_300_K_with_part_of_the_scattering_W_per_m_K": {"the change of the bonds alone, as if the guest had no mass": 655}, "other_conductivities_W_per_m_K": {"at 200 K": {"pure": 5440, "with_defects": 962}, "at 400 K": {"pure": 1700, "with_defects": 435}, "at 600 K": {"pure": 1060, "with_defects": 379}, "with boundaries that limit free paths to 20 nm, at 300 K": {"pure": 79.3, "with_defects": 59.6}, "with boundaries that limit free paths to 100 nm, at 300 K": {"pure": 323, "with_defects": 147}, "with boundaries that limit free paths to 1000 nm, at 300 K": {"pure": 1300, "with_defects": 264}}, "below_which_half_of_the_heat_is_carried_by_relaxation_times_at_300_K": {"frequency_THz": {"pure": 14}, "free_path_nm": {"pure": 580}}, "mean_scattering_rates_of_phonons_at_300_K_per_ns": {"4 THz": {"by_the_defects": 1.4, "by_their_bonds_alone": 0.55, "in_the_pure_crystal": 3.3}, "6 THz": {"by_the_defects": 110, "by_their_bonds_alone": 3.6, "in_the_pure_crystal": 6.9}, "8 THz": {"by_the_defects": 46, "by_their_bonds_alone": 18, "in_the_pure_crystal": 11}, "12 THz": {"by_the_defects": 190, "by_their_bonds_alone": 150, "in_the_pure_crystal": 17}, "16 THz": {"by_the_defects": 150, "by_their_bonds_alone": 120, "in_the_pure_crystal": 19}, "24 THz": {"by_the_defects": 150, "by_their_bonds_alone": 160, "in_the_pure_crystal": 38}}}, "lowest_resonance": {"frequency_THz": 6.6}, "the_guest's_neighbours": [{"to": "2 C", "distance_Å": 1.49, "stretching_constant_eV_per_Å2": 58.9}, {"to": "2 C", "distance_Å": 1.86, "stretching_constant_eV_per_Å2": 16.4}], "principal_stiffnesses_against_moving_that_atom_alone_eV_per_Å2": {"Cl": [18.2, 56.4, 124]}}, "PBEsol": {"mean_conductivity_at_300_K_without_free_carriers_W_per_m_K": {"pure": 2220, "1e17 per cm³": 2200, "1e18 per cm³": 2040, "1e19 per cm³": 1320, "1e20 per cm³": 443, "1e21 per cm³": 138}, "defects_per_cm3_that_lower_it_by": {"a tenth": 1.3e+18, "half": 1.6e+19}, "with_1e20_defects_per_cm3": {"fall_at_300_K_percent": 80, "added_thermal_resistivity_at_300_K_m_K_per_kW": 1.8, "conductivity_at_300_K_with_part_of_the_scattering_W_per_m_K": {"the change of the bonds alone, as if the guest had no mass": 511}, "other_conductivities_W_per_m_K": {"at 200 K": {"pure": 4770, "with_defects": 764}, "at 400 K": {"pure": 1510, "with_defects": 381}, "at 600 K": {"pure": 934, "with_defects": 337}, "with boundaries that limit free paths to 20 nm, at 300 K": {"pure": 79.5, "with_defects": 59.1}, "with boundaries that limit free paths to 100 nm, at 300 K": {"pure": 319, "with_defects": 142}, "with boundaries that limit free paths to 1000 nm, at 300 K": {"pure": 1210, "with_defects": 246}}, "below_which_half_of_the_heat_is_carried_by_relaxation_times_at_300_K": {"frequency_THz": {"pure": 14}, "free_path_nm": {"pure": 490}}, "mean_scattering_rates_of_phonons_at_300_K_per_ns": {"4 THz": {"by_the_defects": 3.2, "by_their_bonds_alone": 1.2, "in_the_pure_crystal": 4.1}, "6 THz": {"by_the_defects": 330, "by_their_bonds_alone": 9.8, "in_the_pure_crystal": 8.2}, "8 THz": {"by_the_defects": 39, "by_their_bonds_alone": 90, "in_the_pure_crystal": 13}, "12 THz": {"by_the_defects": 200, "by_their_bonds_alone": 90, "in_the_pure_crystal": 19}, "16 THz": {"by_the_defects": 150, "by_their_bonds_alone": 130, "in_the_pure_crystal": 22}, "24 THz": {"by_the_defects": 160, "by_their_bonds_alone": 180, "in_the_pure_crystal": 42}}}, "lowest_resonance": {"frequency_THz": 5.8}, "the_guest's_neighbours": [{"to": "2 C", "distance_Å": 1.51, "stretching_constant_eV_per_Å2": 53.5}, {"to": "2 C", "distance_Å": 1.87, "stretching_constant_eV_per_Å2": 15.3}], "principal_stiffnesses_against_moving_that_atom_alone_eV_per_Å2": {"Cl": [17.2, 52.0, 113]}}}, "agreement": "At 300 K, 1e20 of these defects per cm³ lower the mean conductivity by 81% in r²SCAN, 79% in HSE06 and 80% in PBEsol. So the methods roughly agree on the added resistivity, whose largest value is 1.24 times the smallest. The lowest resonance is at 5.6 THz in r²SCAN, 6.6 THz in HSE06 and 5.8 THz in PBEsol.", "structure": {"host": {"cell_in_Å": {"r²SCAN": {"a": 3.561}, "HSE06": {"a": 3.543}, "PBEsol": {"a": 3.555}}, "sites_in_r²SCAN": [["C", "8a", 0.125, 0.125, 0.125]], "origin_choice": 2, "starting_structure": "a measured one from the Crystallography Open Database"}, "the_guest's_place_in_r²SCAN_as_fractions_of_the_cell": [0.882, 0.999, 0.119], "nearby_atoms_in_r²SCAN_in_Å_from_the_guest_with_x_along_a_and_y_in_the_plane_of_a_and_b": [["Cl", 0.0, 0.0, 0.0], ["C", 1.28, 0.76, 0.26], ["C", -0.26, -0.75, -1.28], ["C", -1.09, -1.54, -0.05], ["C", 0.05, 1.55, 1.09], ["C", -0.92, 0.48, 1.88], ["C", -1.89, -0.48, 0.92], ["C", 1.93, -0.38, 1.01], ["C", -1.02, 0.39, -1.93], ["C", 0.88, -1.3, 1.8], ["C", -1.8, 1.31, -0.88], ["C", -0.05, -2.26, 0.88], ["C", -0.88, 2.27, 0.05], ["C", 0.86, -1.44, -1.88], ["C", 1.88, 1.44, -0.86], ["C", -0.02, -0.43, 2.71], ["C", -2.71, 0.43, 0.02]]}, "notes": {"on all the methods": ["These values are for this defect alone, spread at random, with no clusters or precipitates. The higher concentrations may be far more than the crystal can dissolve.", "A charged defect comes with free carriers or with other defects that balance its charge, and their own scattering is left out, as is any heat that carriers conduct. For a shallow dopant, the free carriers can scatter more than the dopant does.", "Spin–orbit coupling is left out.", "In r²SCAN, the added resistivity at 1e20 per cm³ changes by 1.2% without the finest mesh of wavevectors, by relaxation times, and by 1.1% if the second neighbours' own force constants come from the strain alone.", "In the small supercell, one k-point leaves a force of up to 0.44 eV/Å in r²SCAN on the structure that was relaxed with several. So the defect feels its periodic images strongly there, and the other methods' differences from r²SCAN are less sure.", "The pure crystal's own force constants and scattering rates were calculated once beforehand, in 65 core-hours, which the runs below leave out.", "VASP prints its BRMIX warning once in a charged cell's first, rough run, since that starts from neutral atoms' density. That one is harmless."]}, "run_times": ["r²SCAN relaxation in VASP (65 atoms): 207 s on 32 vCPUs (Intel Xeon).", "r²SCAN relaxation in VASP, 2 runs (65 to 217 atoms): 33 to 794 s each on 16 vCPUs (AMD EPYC).", "r²SCAN force constants in VASP, 4 runs (65 to 217 atoms): 709 to 1,638 s each on 16 vCPUs (AMD EPYC).", "the change in the force constants, and the supercell's stability, 4 runs: 2 s each on 4 vCPUs (AMD EPYC).", "the T-matrix, and the Boltzmann equation in phono3py, 3 runs: 254 to 303 s each on 16 vCPUs (AMD EPYC, Intel Xeon).", "the scattering's phase shifts, for any resonances, 3 runs: 74 to 77 s each on 16 vCPUs (AMD EPYC, Intel Xeon).", "HSE06 relaxation in VASP (65 atoms): 138 s on 16 vCPUs (AMD EPYC).", "HSE06 force constants in VASP (65 atoms): 953 s on 16 vCPUs (AMD EPYC).", "PBEsol relaxation in VASP (65 atoms): 42 s on 16 vCPUs (AMD EPYC).", "PBEsol force constants in VASP (65 atoms): 173 s on 16 vCPUs (AMD EPYC)."]}